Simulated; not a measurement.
{"property": "capture of carriers at a defect's level", "host": "α-Al₂O₃", "formula": "Al2O3", "space_group": "R-3c", "defect": "C on a site of Al next to Ca on a site of Al", "symbol": "C_Al–Ca_Al", "level": "(+2/+1)", "method": "Every value is calculated by DFT, and not measured, in our plane-wave PAW DFT code. Each is under its method's name: the screened hybrid HSE06; DD-r²SCAN, which is r²SCAN with a share of 1/ε∞ = 0.322 of unscreened exact exchange; the middle-range hybrid HISS; or plain r²SCAN, whose gap is too narrow. The cell has 190 sites, on r²SCAN's lattice, with one mean-value k-point and smooth cutoffs centred on 510 eV (HSE06 and HISS) and 540 eV (DD-r²SCAN and r²SCAN). Each charge's start came from a search of many sites, shapes and spins in r²SCAN and HSE06, on an earlier build. HSE06 relaxed those starts. To find two states that a downhill path joins, one charge's structure is then given the other charge and relaxed. Each method relaxed both states at those spins, and followed each along the line through the minima, with closed shells kept unpolarised. Lower electronic states were searched for at both minima's structures, and not at the other points. The points take a looser SCF tolerance than the default, which moved a test's energy by under 0.2 meV. Where the carrier leaves its orbital on the defect, the difference of the two curves is extended as a straight line. Levels have Kumagai and Oba's correction (Phys. Rev. B 89, 195205), and count from that method's own band edges. The ions beyond the cell are added, as a second vibration that a point charge displaces, to the relaxation energies, Huang–Rhys factors, light, barriers and cross-sections. Cross-sections follow Alkauskas, Yan and Van de Walle (Phys. Rev. B 90, 075202), on each method's anharmonic curves. All take HSE06's electron–phonon coupling with the bands within 26 meV of the edge, uncorrected for the cell's charge, and a point charge's Sommerfeld factor at HSE06's harmonic mean mass. That analysis is by our own code. There is no spin–orbit coupling, dispersion term, vibrational entropy or narrowing of the gap by vibrations.", "lab_check": {"result": "This kind missed most of the marks that were set before it was compared with measurements. Only its levels passed. The figures are HSE06's, mostly for Si, Ge and GaN, and no gate oxide or silicon nitride was checked.", "levels": "Passed in HSE06 and DD-r²SCAN, and missed in the other two. 55 of 57 were found, and missed by 0.13 eV on average (10% of the gap), and by up to 0.67. DD-r²SCAN's missed by 0.13, HISS's by 0.18 and r²SCAN's by 0.28. Differences within a host missed by 0.14 eV, which is 90% of their mean size, though those over 0.2 eV had the right sign in 93% of pairs. The only three in oxides (Ga₂O₃ and ZnO) were all about 0.4 eV too shallow (34 to 71% of their depth). HSE06's gaps of GaN and AlN are 8% too narrow, and the other hybrids' 5 to 16% too wide. Oxides' gaps may be further off.", "relaxation_energies": "Missed. 20 were too large by 0.17 eV on average (53% of the measured mean), as an offset and not a factor, and the other hybrids' were larger still. In GaN about 0.07 eV of that comes from how the measured ones are defined. Changes within a host were good to 28%, and those over 0.1 eV had the right sign in 96% of pairs. Ten phonon energies were 37% too low, largely as they leave out the ions beyond the cell.", "light": "Missed. All 16 energies were too low, by 0.45 eV on average (17%; DD-r²SCAN's missed by 12% and HISS's by 11%) and by up to 1.3 in ZnO, though changes over 0.2 eV within a host all had the right sign. Ten widths in GaN were within 11% on average, but their order was unreliable.", "cross_sections": "Missed badly. 30 of 44 got a value. The 16 that release under three times their relaxation energy were off by a median factor of 10, and by up to 10⁵. The other 14 were off by a median factor of about 6,000, and by up to 10¹⁰ or more, nearly all too low, as were all 7 at attractive centres.", "barriers": "Missed. The cross-sections' own had a value for only 11, which missed by 0.02 eV on average, or as much as their size. Of the 16 classical barriers on the curves, 8 were under 0.1 eV, and the rest were 0.12 to 2.3 eV. So a high barrier or a small cross-section here doesn't show that the real capture is slow."}, "known_error": "A random sample, of 69 levels of 25 defects, was repeated in HSE06 in a cell about twice as large, at one k-point. In gaps over 2 eV the levels moved by 0.3% of the gap on average, the relaxation energies by 1.5% of their mean and the barriers by 5% of theirs. In narrower gaps those were 1.3%, 7% and 27%, the last mostly in a few cases. Cross-sections typically moved under twofold, but at worst by over 10⁵ (in Ge). By the later, fuller set of those repeats, about one in nine distances between the minima, and one in seven Huang–Rhys factors, moved by 10% or more. Searching 26 crossings in all coordinates changed their barriers by about 20% of their mean, and lowered 5 by over 0.1 eV. In a small cell, VASP's HSE06 repeated 172 sums of the two relaxation energies to 0.3% of their mean in the wider gaps, and to 0.5% in the narrower. In one more it ended in another electronic state, and was 55% higher. A barrier that rests on an extended curve is rough. Searching 61 defects again, with three times the random moves, found a lower state at 7 of their 183 stable charges (4%).", "definitions": "Q is the mass-weighted distance along the straight line from the higher charge's minimum (x = 0) to the lower's (x = 1). A charge's relaxation energy is its energy at the other's structure above its own minimum. Its phonon energy is from the cell's curvature along Q about that minimum, and its Huang–Rhys factor counts the phonons in its relaxation. A barrier on the curves is the least classical energy at which the two states meet, with the carrier at its band's edge. Tunnelling or a crossing off the line can make a real activation energy far lower, and a repulsive centre's field adds to it. Marcus's is (released − λ)²/4λ, for the mean relaxation energy λ, where the two are within twofold. A capture is inverted if it releases more than the final charge's relaxation energy. Light's energies are vertical ones, between the level and that band's edge. They're given where they lie in the gap and both charges keep the carrier on the defect, and don't show that it glows. A width is at half height, for a Gaussian. It takes one vibration along the line for all those in the cell, and so is narrower than they would give wherever soft and stiff ones both take part. A cross-section is for direct capture by many phonons alone, into one final structure, and is the coefficient over √(3kT/m), with the density-of-states mass. It leaves out capture through excited or hydrogen-like states, other vibrations, Auger capture and light, so a real one can be far larger. The carrier is taken to be in its band, though many oxides trap holes by themselves. A host's atom between the sites, with an empty site beside it, has sometimes just swung aside by about 1 Å, with its bonds whole. A small v is a vacancy.", "notes_with_values_in_HSE06_unless_they_name_another_method": ["Some of these results are doubtful; see the notes after them."], "band_gap_eV": {"HSE06": 8.11, "DD-r²SCAN": 10.15, "HISS": 9.45, "r²SCAN": 7.15}, "level_above_valence_band_eV": {"HSE06": 0.44, "DD-r²SCAN": 1.54, "HISS": 0.98, "r²SCAN": -0.12}, "distance_between_the_minima_u½Å": {"HSE06": 1.76, "DD-r²SCAN": 1.67, "HISS": 1.66, "r²SCAN": 1.64}, "longest_move_of_an_atom_Å": {"HSE06": 0.17, "DD-r²SCAN": 0.16, "HISS": 0.16, "r²SCAN": 0.14}, "part_of_each_relaxation_energy_from_ions_beyond_the_cell_eV": 0.39, "states": [{"charge": 2, "net_spin_μB": 2, "structure_in_HSE06": "One Ca lies on a 6-fold site of Al, with 6 O at 2.07 to 2.34 Å. One C lies 0.86 Å from a 6-fold site of Al, with 3 O at 1.27 to 1.30 Å. Those two atoms are 3.07 Å apart.", "relaxation_is_a_rough_one_from_an_extended_curve_in": "r²SCAN", "relaxation_energy_eV": {"HSE06": 1.05, "DD-r²SCAN": 1.45, "HISS": 1.43, "r²SCAN": 0.83}, "phonon_energy_meV": {"HSE06": 46, "DD-r²SCAN": 57, "HISS": 57, "r²SCAN": 42}, "Huang_Rhys_factor": {"HSE06": 18.0, "DD-r²SCAN": 22.0, "HISS": 22.0, "r²SCAN": 14.0}}, {"charge": 1, "net_spin_μB": 1, "structure_in_HSE06": "One Ca lies on a 6-fold site of Al, with 6 O at 2.08 to 2.34 Å. One C lies 0.93 Å from a 6-fold site of Al, with 3 O at 1.28 to 1.29 Å. Those two atoms are 3.07 Å apart.", "relaxation_energy_eV": {"HSE06": 1.27, "DD-r²SCAN": 1.48, "HISS": 1.47, "r²SCAN": 1.23}, "phonon_energy_meV": {"HSE06": 51, "DD-r²SCAN": 60, "HISS": 60, "r²SCAN": 54}, "Huang_Rhys_factor": {"HSE06": 21.0, "DD-r²SCAN": 22.0, "HISS": 22.0, "r²SCAN": 19.0}}], "electron_capture": {"reaction": "C_Al–Ca_Al(+2) + e⁻ → C_Al–Ca_Al(+1)", "centre": "attractive", "energy_released_eV": {"HSE06": 7.67, "DD-r²SCAN": 8.61, "HISS": 8.46, "r²SCAN": 7.27}, "barrier_rests_on_an_extended_curve_in": "HSE06, DD-r²SCAN, HISS and r²SCAN", "barrier_on_the_curves_eV": {"HSE06": "over 2.5", "DD-r²SCAN": "over 2.5", "HISS": "over 2.5", "r²SCAN": "over 2.5"}, "Marcus's_barrier_eV": {"HSE06": "over 2.5", "DD-r²SCAN": "over 2.5", "HISS": "over 2.5", "r²SCAN": "over 2.5"}, "emitted_light_eV": {"HSE06": 6.4, "DD-r²SCAN": 7.13, "HISS": 6.99, "r²SCAN": 6.04}, "its_width_at_0_K_eV": {"HSE06": 0.67, "DD-r²SCAN": 0.73, "HISS": 0.74, "r²SCAN": 0.68}, "absorbed_light_that_frees_the_carrier_eV": {"DD-r²SCAN": 10.05}, "doubts_on_the_cross_section": "In HSE06 the capture releases over three times its relaxation energy, where one vibration gives far too little, and other routes usually take over. An attractive centre often captures much faster through its hydrogen-like states.", "direct_multiphonon_cross_section_at_300_K_cm²": {"HSE06": "under 1e-24", "DD-r²SCAN": "under 1e-24", "HISS": "under 1e-24", "r²SCAN": "under 1e-24"}, "in_HSE06": {"coupling_eV_per_u½Å": 0.03, "coupling_taken_at": "C_Al–Ca_Al(+2)", "Sommerfeld_factor_at_300_K": 20.0}}, "hole_capture": {"reaction": "C_Al–Ca_Al(+1) + h⁺ → C_Al–Ca_Al(+2)", "centre": "repulsive", "energy_released_eV": {"HSE06": 0.44, "DD-r²SCAN": 1.54, "HISS": 0.98, "r²SCAN": -0.12}, "barrier_rests_on_an_extended_curve_in": "DD-r²SCAN and r²SCAN", "barrier_on_the_curves_eV": {"DD-r²SCAN": 0.0, "HISS": 0.04}, "Marcus's_barrier_eV": {"HSE06": 0.11, "DD-r²SCAN": 0.0, "HISS": 0.04, "r²SCAN": 0.32}, "emitted_light_eV": {"DD-r²SCAN": 0.09}, "absorbed_light_that_frees_the_carrier_eV": {"HSE06": 1.71, "DD-r²SCAN": 3.02, "HISS": 2.46, "r²SCAN": 1.11}, "direct_multiphonon_cross_section_at_300_K_cm²": {"HSE06": 1.2e-20, "DD-r²SCAN": 3.8e-19, "HISS": 1.2e-19, "r²SCAN": 7.4e-24}, "its_range_among_the_hybrids_in_decades": 1.5, "in_HSE06": {"coupling_eV_per_u½Å": 0.0068, "coupling_taken_at": "C_Al–Ca_Al(+2)", "Sommerfeld_factor_at_300_K": 0.0013, "coefficient_at_300_K_cm³_per_s": 9.8e-14, "cross_section_cm²": {"150 K": 9.1e-22, "450 K": 5.3e-20}, "its_activation_energy_near_300_K_eV": 0.1}}, "agreement_between_methods": {"the_level_lies": {"in the gap's lower half": "HSE06, DD-r²SCAN and HISS", "outside the gap": "r²SCAN"}, "the_lower_barrier_on_the_curves_is": {"the hole's": "HSE06, DD-r²SCAN, HISS and r²SCAN"}, "the_electron's_capture_is": {"inverted": "HSE06, DD-r²SCAN, HISS and r²SCAN"}, "the_hole's_capture_is": {"not inverted": "HSE06, HISS and r²SCAN", "inverted": "DD-r²SCAN"}, "range_of_λ_among_the_hybrids_as_percent_of_its_mean": 22}, "atoms_in_HSE06": {"orbital_that_takes_the_carrier": "By Löwdin's projections at x = 0.5 and one k-point, which can make like atoms differ, it has 56% on O10 (mostly p), 17% on O12 (mostly p) and 7% on O5 (mostly p), and 22% on the half of the atoms that is furthest from the defect.", "bonds_and_near_distances_that_change_most_Å_from_+2_to_+1": ["O10–O12 2.37 → 2.62", "O5–O10 2.42 → 2.20", "Al1–O3 2.329 → 2.202", "O12–Al5 2.071 → 1.963", "Al2–O10 1.882 → 1.782", "Al4–O13 1.853 → 1.936", "O10–Al3 2.020 → 1.940", "Al2–O11 1.905 → 1.973"], "columns": "atom | place at x = 0, in Å from the defect's middle | move to x = 1, in Å | moments at x = 0 and 1, in μB | Bader charges likewise", "nearest_atoms": ["Ca1 | 0.00 1.33 -0.76 | -0.02 -0.06 -0.04 | 0.02 0.03 | 1.56 1.56", "C1 | 0.00 -1.33 0.76 | -0.01 0.00 0.06 | 0.00 0.00 | 2.39 2.40", "O1 | 0.64 -0.24 0.85 | -0.01 0.01 0.02 | 0.00 0.00 | -1.39 -1.40", "O2 | 0.64 -2.46 0.74 | 0.00 0.01 0.05 | 0.01 0.00 | -1.42 -1.42", "O3 | -1.29 -1.32 0.70 | -0.01 -0.01 0.14 | 0.03 0.00 | -1.39 -1.41", "O4 | 1.94 1.56 -1.47 | -0.01 0.01 -0.01 | 0.00 0.00 | -1.67 -1.68", "O5 | -0.95 -0.31 -1.64 | -0.01 -0.11 0.09 | 0.74 0.61 | -0.99 -1.10", "O6 | -1.06 3.01 -1.46 | 0.01 -0.01 0.00 | 0.00 0.00 | -1.67 -1.68", "O7 | -1.51 1.50 0.88 | 0.00 -0.01 0.00 | 0.00 0.00 | -1.69 -1.69", "O8 | 0.79 2.69 0.87 | -0.01 -0.01 -0.02 | 0.01 0.01 | -1.68 -1.68", "O9 | 1.48 -1.31 -1.57 | 0.05 0.03 0.01 | 0.02 0.00 | -1.69 -1.70", "O10 | -0.88 -2.73 -1.67 | 0.05 0.11 0.11 | 0.68 0.23 | -1.11 -1.51", "Al1 | -2.43 -2.74 2.16 | 0.01 0.01 -0.03 | 0.00 0.00 | 2.58 2.59", "Al2 | -2.44 -2.76 -0.62 | 0.06 0.02 -0.06 | 0.01 0.01 | 2.59 2.59", "Al3 | 0.04 -1.36 -2.83 | 0.00 -0.01 0.07 | 0.02 0.01 | 2.59 2.59", "O11 | -3.75 -2.62 0.76 | 0.01 0.00 -0.01 | 0.00 0.00 | -1.72 -1.72", "Al4 | 0.06 -4.18 -2.33 | -0.06 0.10 0.01 | 0.01 0.01 | 2.59 2.59", "O12 | -1.48 -4.03 -3.55 | 0.01 -0.06 -0.09 | 0.22 0.01 | -1.54 -1.72", "O13 | 0.75 -5.33 -3.60 | -0.01 0.01 0.01 | 0.00 0.00 | -1.73 -1.73", "Al5 | 0.03 -4.03 -4.97 | -0.03 -0.02 0.03 | 0.00 0.00 | 2.59 2.59"]}, "curves_in_HSE06": {"columns": "x | Q in u½Å | the cell's energy in eV above its own minimum, of C_Al–Ca_Al(+2) | of C_Al–Ca_Al(+1). Brackets mark a point that the curve leaves out, as one charge's electrons are changing their state there or before it, and a dash one that wasn't obtained.", "points": ["-1.74 | -3.08 | 2.615 | –", "-1.30 | -2.29 | 1.409 | –", "-0.86 | -1.52 | 0.607 | (2.672)", "-0.43 | -0.75 | 0.146 | 1.669", "0.00 | 0.00 | 0.000 | 0.875", "0.25 | 0.44 | 0.049 | 0.508", "0.50 | 0.88 | 0.191 | 0.231", "0.75 | 1.32 | 0.415 | 0.059", "1.00 | 1.76 | (0.655) | 0.000", "1.39 | 2.45 | (0.824) | 0.146", "1.78 | 3.15 | – | 0.607", "2.18 | 3.85 | – | 1.409", "2.59 | 4.57 | – | 2.612"]}, "host_crystal": {"primitive_cell_Å": ["-4.7596 0.0000 0.0000", "2.3798 -4.1219 0.0000", "-2.3798 1.3740 4.3321"], "supercell_matrix": [[-2, -3, -1], [0, 2, -1], [3, 0, -1]], "nearest_image_Å": 12.7, "means_over_directions_in_r²SCAN": {"optical_permittivity": 3.1, "static_permittivity": 10.1, "mean_longitudinal_optical_phonon_meV": 108}, "masses_of_one_band_and_valley_in_HSE06": {"electron": {"density_of_states": 0.38, "harmonic_mean": 0.38}, "hole": {"density_of_states": 2.1, "harmonic_mean": 0.9}}}, "notes_on_the_results": {"notes_with_values_in_HSE06_unless_they_name_another_method": ["This C_Al–Ca_Al(+2) lies 0.23 eV above the lowest that was found at that charge, and so is metastable. The level between the two charges' lowest states is at 0.67 eV from the valence band's edge.", "The search for starts, in HSE06 or r²SCAN, met a state well under its own lowest C_Al–Ca_Al(+2), at this charge or another, in which the host had rearranged further or another defect had formed. That state wasn't taken as a start.", "The search for starts, in HSE06 or r²SCAN, met a state a little under its own lowest C_Al–Ca_Al(+1), at this charge or another, in which the host had rearranged further or another defect had formed. That state wasn't taken as a start.", "In HSE06 the carrier changes its orbital on the defect between the minima. The curves keep to one orbital, so barriers beyond that change are less sure.", "In r²SCAN the level lies outside the gap, so one of the two charges would give up its carrier to a band."]}, "run_times": ["HSE06 relaxation and search for lower electronic states in our DFT code, 4 runs (190 atoms): 22 to 50 s each on one H100.", "HSE06 in our DFT code: both charges' relaxations, the points of both curves, and the searches for lower electronic states (190 atoms): 229 s on one H100.", "HSE06 relaxation of the perfect supercell, and band edges in the primitive cell, in our DFT code (190 atoms): 22 s on one H200.", "HSE06 electron–phonon couplings with the band edges in our DFT code (190 atoms): 138 s on one H100.", "DD-r²SCAN in our DFT code: both charges' relaxations, the points of both curves, and the searches for lower electronic states (190 atoms): 251 s on one H100.", "DD-r²SCAN relaxation of the perfect supercell, and band edges in the primitive cell, in our DFT code (190 atoms): 14 s on one H200.", "HISS in our DFT code: both charges' relaxations, the points of both curves, and the searches for lower electronic states (190 atoms): 266 s on one H100.", "HISS relaxation of the perfect supercell, and band edges in the primitive cell, in our DFT code (190 atoms): 28 s on one H200.", "r²SCAN in our DFT code: both charges' relaxations, the points of both curves, and the searches for lower electronic states (190 atoms): 882 s on 32 vCPUs (Intel Xeon 6975P-C).", "r²SCAN relaxation of the perfect supercell, and band edges in the primitive cell, in our DFT code (190 atoms): 12 s on 32 vCPUs (AMD EPYC)."]}